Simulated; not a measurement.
{"material": "amorphous SiO₂/largely crystalline HfO₂ with an oxide layer of Hg", "family": "dipole layers between amorphous silica and largely crystalline hafnia", "design": {"dopant": "Hg", "codopant": null, "share": 50}, "added_cations_1e14_per_cm2": {"Hg": 7.26}, "method": "Learned potentials made this structure. NEP89 quenched the two films, and PET-MAD relaxed them, and then, with every mass set to 25 u, melted the middle of the stack at 5000 K, held it at 3200 K for 4.5 ps, cooled it to 1400 K in 9 ps and then to 100 K, and relaxed it. r²SCAN at 500 eV (PAW, Γ point, dipole correction) then relaxed it for up to 12 steps, towards 0.12 eV/Å. Atoms tagged 0 stayed where the potentials put them, and those tagged 2 moved as one body. The undoped stacks' and crystalline oxides' values were calculated beforehand in the DFT code, with the same PAW files. A threshold shift is the vacuum step of a blank, which is the same stack with a layer of HfO₂, less this stack's.", "check_against_measurements": "This method missed its check: for six elements, differences between mean shifts were 0.32 V off, where 0.25 was allowed and predicting no change gives 0.44. That supports a large change's direction, and not its size. The other quantities are unchecked. No measured shift was compared for Hg.", "limits": "There is no silicon channel, gate metal or fixed charge, and the layer was put at the interface by hand. The potentials have no explicit long-range electrostatics. PET-MAD's energies favour large dipoles more than r²SCAN's do, so it probably exaggerates differences between layers. The slab's free faces can set its gap. The melt's height is fixed by an assumed volume for each oxide, which the added thickness mostly repeats.", "note": "This is one small glass. Its step scatters from glass to glass by 0.6 to 1.2 V, depending on the layer, so only the mean of many is a prediction. A state's shares are as the DFT code divides it among the atoms, and another division would give other shares.", "zero_of_the_shifts": "The blank only adds HfO₂ to HfO₂, which should shift nothing, yet its vacuum step lies 0.26 ± 0.05 V from that of the stack with no layer, for an unknown cause. So the zero of these shifts is unsure by about that much, and those from the blank were mostly more negative than the measured ones.", "left_out_of_the_mean_because": "the gap was under 0.2 eV", "r2SCAN": {"vacuum_step_hafnia_less_silica_eV": -1.734, "slab_gap_eV": 0.11, "highest_filled_state_shares": {"Si": 0.03, "O": 0.68, "Hf": 0.01, "Hg": 0.28}, "lowest_empty_state_shares": {"Si": 0.0, "O": 0.93, "Hf": 0.03, "Hg": 0.04}, "threshold_shift_V": -0.198, "largest_force_left_eV_per_angstrom": 0.622, "dopants": {"Hg": {"effective_coordination_number": 2.42, "oxygen_bond_angstrom": 2.099, "share_of_its_oxygens_on_Si": 0.44, "share_of_its_oxygens_on_Hf": 0.56}}, "Si_O_Si_bridges": 44, "oxygens_on_one_Si": 8, "O_O_bonds": 0}, "structure_from_the_learned_potentials": {"cell_angstrom": [10.5, 10.5, 29.0], "elements": "Si O O O O Si Si O O O Si O Si O O Si Si O Si Si O O O O O O O Si O O Si O O O O O O O Si O Si Si O O Si O Si O O O O Si O O O O Si O O O Si O O Si O O Si O O Si Si Si O Hf Hf O O O O O O O O Hf O Hf O O O O O Hf O Hf O Hf O O O O O Hf Hf O O Hf Hf O O O O O Hf Hf O O O O Hf Hf O O O O Hf Hf O O O O Hf Hf O O Hf Hf O Hf Hf O O O Hf O O Hg O O O O Hg Hg O Hg Hg O Hg Hg Hg O", "tags": "0000010110110111001010101011001011000011011001010110110111100001101001002212221211111122212121211221211122121112221111221221121112222221122122111111111111111111", "positions_angstrom": [[2.89, 8.423, 5.726], [7.888, 6.806, 6.074], [8.286, 2.009, 7.053], [9.665, 8.575, 5.578], [4.387, 8.602, 5.151], [7.32, 2.488, 11.591], [6.776, 9.222, 8.608], [3.127, 1.522, 9.92], [1.474, 5.04, 12.928], [8.072, 8.752, 7.744], [10.041, 8.7, 10.927], [0.31, 5.205, 10.399], [1.938, 3.24, 6.793], [7.008, 0.385, 9.031], [6.079, 6.94, 16.85], [9.585, 6.032, 9.708], [1.843, 8.073, 8.267], [3.144, 2.26, 6.314], [7.696, 5.521, 12.05], [1.388, 6.0, 6.268], [3.62, 9.029, 11.653], [4.971, 0.527, 5.561], [0.832, 8.468, 11.879], [1.742, 9.541, 5.369], [8.274, 5.724, 10.571], [8.966, 5.626, 8.263], [10.029, 7.602, 9.71], [2.446, 5.878, 13.979], [0.643, 9.047, 7.726], [0.4, 2.81, 6.489], [9.988, 1.331, 10.144], [2.182, 4.626, 6.03], [2.578, 6.468, 11.046], [6.062, 2.21, 10.579], [7.006, 9.18, 5.316], [5.868, 2.868, 6.005], [1.496, 6.551, 7.799], [10.315, 5.756, 5.97], [2.367, 8.056, 11.345], [8.684, 8.28, 11.684], [8.16, 8.385, 6.149], [7.542, 0.069, 13.515], [7.168, 1.543, 12.893], [10.125, 0.452, 6.098], [8.85, 5.644, 6.639], [0.729, 2.231, 10.637], [0.329, 9.528, 6.188], [2.147, 8.491, 9.75], [4.987, 1.571, 8.065], [8.665, 2.116, 10.729], [2.58, 7.369, 13.469], [9.874, 1.693, 7.07], [9.953, 10.266, 10.536], [6.656, 9.477, 12.598], [2.157, 7.042, 5.291], [6.629, 6.79, 12.186], [7.084, 8.255, 11.587], [2.582, 3.93, 10.832], [9.092, 10.302, 13.32], [5.635, 9.435, 7.481], [4.702, 1.822, 6.472], [6.578, 3.609, 8.367], [3.113, 8.473, 7.343], [1.679, 5.173, 11.302], [7.087, 4.01, 12.092], [1.97, 3.516, 8.378], [2.098, 2.74, 9.841], [10.328, 1.296, 8.555], [8.047, 4.34, 6.175], [6.238, 1.883, 9.006], [7.188, 3.207, 6.897], [5.518, 9.542, 5.867], [3.434, 2.151, 22.022], [10.433, 0.68, 23.415], [1.242, 7.096, 17.404], [6.93, 2.15, 22.026], [5.179, 4.638, 23.791], [5.185, 7.079, 23.842], [5.094, 8.907, 20.168], [5.186, 9.887, 23.788], [9.963, 6.207, 16.776], [8.645, 5.781, 19.278], [8.697, 8.732, 20.245], [3.199, 10.073, 19.74], [5.24, 6.036, 19.67], [10.245, 4.523, 19.629], [10.431, 4.678, 21.834], [10.428, 7.402, 22.029], [10.439, 9.93, 21.83], [1.64, 10.443, 18.15], [1.686, 9.885, 23.785], [2.689, 10.224, 16.39], [3.431, 4.679, 21.836], [3.174, 5.175, 19.605], [10.432, 2.153, 22.028], [6.96, 4.708, 19.685], [6.338, 0.953, 18.445], [3.432, 7.4, 22.032], [8.68, 4.638, 23.79], [4.139, 9.537, 17.89], [6.936, 7.398, 22.023], [0.067, 9.831, 19.651], [5.066, 7.662, 18.466], [1.783, 8.678, 20.237], [1.686, 1.826, 23.838], [3.434, 0.68, 23.413], [5.131, 2.619, 18.284], [8.678, 7.082, 23.849], [6.518, 3.98, 17.918], [1.449, 0.845, 20.283], [9.018, 0.577, 19.316], [3.438, 9.924, 21.831], [6.932, 5.932, 23.418], [8.68, 3.268, 22.317], [8.566, 3.468, 20.257], [5.33, 3.39, 20.198], [3.709, 1.423, 19.177], [4.924, 1.638, 16.399], [6.931, 0.682, 23.417], [8.681, 8.518, 22.314], [4.535, 9.515, 15.529], [1.679, 4.634, 23.79], [8.686, 9.891, 23.782], [1.857, 8.497, 16.179], [5.946, 10.367, 16.684], [1.681, 8.516, 22.314], [10.479, 8.394, 18.203], [3.379, 3.837, 18.175], [0.174, 3.253, 18.215], [5.18, 1.831, 23.844], [5.181, 3.27, 22.316], [5.185, 8.516, 22.315], [1.676, 7.077, 23.844], [6.932, 9.928, 21.833], [10.427, 5.93, 23.42], [7.359, 10.188, 19.734], [1.75, 3.626, 20.243], [1.683, 3.268, 22.314], [3.429, 5.93, 23.421], [2.307, 0.245, 14.447], [8.68, 1.831, 23.844], [6.933, 4.676, 21.835], [1.773, 2.112, 18.732], [3.28, 6.812, 18.142], [8.892, 5.564, 13.098], [8.421, 7.448, 17.852], [1.741, 5.711, 15.502], [7.094, 0.024, 15.067], [6.586, 8.453, 10.02], [3.859, 5.021, 14.177], [1.861, 3.703, 15.978], [4.141, 9.121, 13.592], [2.038, 1.829, 16.646], [4.448, 1.906, 14.317], [3.791, 1.541, 11.884], [6.884, 9.009, 18.057], [5.018, 5.93, 15.534], [0.442, 0.033, 13.928], [9.415, 5.871, 14.935], [1.264, 5.871, 19.155]]}, "structure_after_r2SCAN": {"cell_angstrom": [10.5, 10.5, 29.0], "elements": "Si O O O O Si Si O O O Si O Si O O Si Si O Si Si O O O O O O O Si O O Si O O O O O O O Si O Si Si O O Si O Si O O O O Si O O O O Si O O O Si O O Si O O Si O O Si Si Si O Hf Hf O O O O O O O O Hf O Hf O O O O O Hf O Hf O Hf O O O O O Hf Hf O O Hf Hf O O O O O Hf Hf O O O O Hf Hf O O O O Hf Hf O O O O Hf Hf O O Hf Hf O Hf Hf O O O Hf O O Hg O O O O Hg Hg O Hg Hg O Hg Hg Hg O", "tags": "0000010110110111001010101011001011000011011001010110110111100001101001002212221211111122212121211221211122121112221111221221121112222221122122111111111111111111", "positions_angstrom": [[2.89, 8.423, 5.726], [7.888, 6.806, 6.074], [8.286, 2.009, 7.053], [9.665, 8.575, 5.578], [4.387, 8.602, 5.151], [7.305, 2.481, 11.604], [6.776, 9.222, 8.608], [3.157, 1.673, 9.951], [1.266, 5.025, 13.037], [8.072, 8.752, 7.744], [9.891, 8.787, 10.971], [0.23, 5.342, 10.48], [1.938, 3.24, 6.793], [7.013, 0.391, 9.05], [5.391, 6.85, 17.21], [9.494, 6.097, 9.717], [1.843, 8.073, 8.267], [3.144, 2.26, 6.314], [7.629, 5.558, 12.016], [1.388, 6.0, 6.268], [3.379, 9.109, 11.862], [4.971, 0.527, 5.561], [0.693, 8.513, 11.914], [1.742, 9.541, 5.369], [8.149, 5.772, 10.524], [8.966, 5.626, 8.263], [9.872, 7.689, 9.765], [2.092, 5.701, 14.29], [0.643, 9.047, 7.726], [0.4, 2.81, 6.489], [9.979, 1.404, 10.138], [2.182, 4.626, 6.03], [2.465, 6.588, 11.363], [6.042, 2.216, 10.601], [7.006, 9.18, 5.316], [5.868, 2.868, 6.005], [1.496, 6.551, 7.799], [10.315, 5.756, 5.97], [2.201, 8.177, 11.328], [8.522, 8.509, 11.768], [8.16, 8.385, 6.149], [7.073, 0.044, 13.679], [7.206, 1.473, 12.879], [10.125, 0.452, 6.098], [8.85, 5.644, 6.639], [0.711, 2.32, 10.627], [0.329, 9.528, 6.188], [2.132, 8.493, 9.751], [4.987, 1.571, 8.065], [8.655, 2.193, 10.723], [2.529, 7.185, 14.121], [9.874, 1.693, 7.07], [9.928, 10.366, 10.635], [6.321, 9.471, 12.643], [2.157, 7.042, 5.291], [6.552, 6.809, 12.204], [6.922, 8.311, 11.632], [2.489, 4.081, 10.875], [8.479, 9.922, 14.148], [5.635, 9.435, 7.481], [4.702, 1.822, 6.472], [6.578, 3.609, 8.367], [3.113, 8.473, 7.343], [1.554, 5.265, 11.434], [7.115, 4.006, 12.154], [1.97, 3.516, 8.378], [2.084, 2.859, 9.873], [10.328, 1.296, 8.555], [8.047, 4.34, 6.175], [6.235, 1.892, 9.011], [7.188, 3.207, 6.897], [5.518, 9.542, 5.867], [2.518, 2.203, 22.199], [9.518, 0.732, 23.592], [0.426, 7.111, 17.614], [6.014, 2.202, 22.204], [4.263, 4.69, 23.969], [4.269, 7.131, 24.02], [4.214, 8.946, 20.332], [4.27, 9.939, 23.966], [9.265, 6.189, 16.837], [7.708, 5.827, 19.413], [7.734, 8.731, 20.408], [2.369, 10.055, 19.945], [4.326, 6.087, 19.864], [9.306, 4.63, 19.817], [9.515, 4.73, 22.012], [9.512, 7.454, 22.207], [9.523, 9.982, 22.008], [0.682, 10.501, 18.496], [0.771, 9.937, 23.963], [2.044, 10.453, 16.611], [2.515, 4.731, 22.014], [2.315, 5.198, 19.793], [9.516, 2.205, 22.206], [6.048, 4.753, 19.854], [5.445, 1.023, 18.617], [2.516, 7.452, 22.21], [7.764, 4.69, 23.968], [3.236, 9.561, 18.129], [6.02, 7.45, 22.201], [-0.988, 9.682, 19.827], [4.208, 7.702, 18.612], [0.879, 8.743, 20.397], [0.77, 1.878, 24.016], [2.519, 0.732, 23.591], [4.196, 2.619, 18.512], [7.762, 7.134, 24.027], [5.549, 3.999, 18.078], [0.368, 0.841, 20.226], [8.089, 0.518, 19.403], [2.522, 9.976, 22.009], [6.016, 5.984, 23.596], [7.764, 3.32, 22.494], [7.66, 3.522, 20.414], [4.375, 3.435, 20.361], [2.718, 1.436, 19.366], [3.834, 1.511, 16.631], [6.015, 0.734, 23.595], [7.766, 8.57, 22.492], [3.835, 9.414, 15.853], [0.764, 4.686, 23.968], [7.77, 9.943, 23.96], [0.942, 8.809, 16.635], [5.222, 10.461, 16.792], [0.766, 8.568, 22.492], [9.522, 8.303, 18.375], [2.43, 3.847, 18.326], [-0.739, 3.414, 18.346], [4.264, 1.883, 24.022], [4.265, 3.322, 22.494], [4.269, 8.568, 22.493], [0.76, 7.129, 24.022], [6.017, 9.98, 22.011], [9.511, 5.982, 23.598], [6.408, 10.193, 19.896], [0.835, 3.644, 20.404], [0.767, 3.32, 22.492], [2.513, 5.982, 23.599], [1.788, 0.199, 14.62], [7.764, 1.883, 24.021], [6.017, 4.728, 22.013], [0.826, 2.278, 18.843], [2.445, 6.808, 18.272], [8.908, 5.741, 12.973], [7.526, 7.376, 17.783], [1.079, 5.64, 15.643], [6.21, 0.241, 15.064], [6.514, 8.478, 10.036], [3.301, 4.615, 14.674], [0.977, 3.671, 16.084], [3.702, 9.134, 13.838], [1.015, 1.8, 16.794], [3.806, 1.985, 14.421], [3.664, 1.544, 11.927], [5.977, 9.083, 18.17], [4.448, 5.579, 16.012], [-0.117, -0.158, 14.267], [8.977, 5.969, 14.912], [0.41, 5.94, 19.362]]}, "run_times": ["melt and quench of 2 cells with the learned potential PET-MAD, 64 runs (160 atoms): 2,447 to 7,797 s each on 4 vCPUs (AMD EPYC, Intel Xeon).", "r²SCAN relaxation, 121 runs (160 atoms): 114 to 1,939 s each on 16 vCPUs (AMD EPYC, Intel Xeon).", "HSE06 single point, 3 runs (160 atoms): 553 to 1,151 s each on 16 vCPUs (AMD EPYC, Intel Xeon)."]}